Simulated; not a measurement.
{"formula": "PdGe", "space_group": "Pnma", "property": "relaxed structure and ground state", "method": {"name": "BLYP", "program": "dft", "in_general": "The crystal is relaxed with density functional theory in a plane-wave PAW code, using BLYP, a GGA functional, with spin. DFT starts from a learned potential's guess (PET-MAD or PET-OMat) where that lies near the starting structure, and from the starting structure too where the guess goes far. A few collinear magnetic orders are tried wherever a moment survives, and the relaxation keeps the starting symmetry unless such an order lowers it. All this is at 0 K, for perfectly ordered crystals, without zero-point energy, spin–orbit coupling, a Hubbard U or long-range dispersion forces."}, "structure": {"cell": {"a": 5.994, "b": 3.682, "c": 6.481}, "sites": [["Pd", "4c", -0.0012, 0.25, 0.1957], ["Ge", "4c", 0.194, 0.25, 0.5804]], "relaxed_in": "BLYP", "starting_structure": "a measured one from the Crystallography Open Database", "before_relaxation": {"space_group": "Pnma", "cell": {"a": 5.782, "b": 3.481, "c": 6.259}, "sites": [["Pd", "4c", 0.005, 0.25, 0.188], ["Ge", "4c", 0.19, 0.25, 0.575]]}}, "values": {"volume_Å3_per_atom": 17.88, "density_g_per_cm3": 8.31, "formation_energy_eV_per_atom": -0.336, "band_gap_eV": 0.0, "magnetic_order": "none"}, "measured": ["Measured at an unlisted temperature: a = 5.782 Å, b = 3.481 Å and c = 6.259 Å (Zeitschrift für Metallkunde 41, 358, 1950; COD 1541126). The relaxed volume is 13.5% larger. In the measured cell, the relaxed fractional coordinates put every atom within 0.06 Å of its measured place."], "notes_on_the_results": {"notes": ["Relaxed PdGe: space group Pnma, 8 atoms in the primitive cell, 17.88 Å³ per atom, 8.31 g/cm³", "Neighbours: Pd has 6 Ge at 2.56 to 2.75 Å and 4 Pd (2 at 3.08 and 2 at 3.13 Å). Ge has 6 Pd at 2.56 to 2.75 Å. The shortest Ge–Ge distance is 3.14 Å.", "Formation energy: −0.336 eV per atom, from fcc Pd (space group Fm-3m, ferromagnetic in BLYP, unlike the real metal) and Ge (space group Fd-3m).", "Magnetism: no moments. No lower state came from starting with parallel spins.", "Band gap (BLYP): none, so it is a metal. The density of states at the Fermi level, averaged over about 0.1 eV, is 0.32 per eV per atom."]}, "run_times": {"this_calculation": ["BLYP single point, 5 runs (8 atoms): from 6 s (72 k-points, spin-polarised) to 14 s (600 k-points) on 4 vCPUs (AMD EPYC), summing to 47 s.", "BLYP relaxation (8 atoms, 320 k-points, 8 steps): 21 s on 4 vCPUs (AMD EPYC).", "BLYP single point with band energies (8 atoms, 320 k-points, bands at 282 k-points): 14 s on 4 vCPUs (AMD EPYC).", "Together these used 5.5 vCPU-minutes."]}}